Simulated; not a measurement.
{"formula": "C15H11NO3S", "space_group": "P-1", "property": "Bader charges", "method": {"name": "r²SCAN+rVV10, with Bader's analysis of the density", "program": "our DFT code", "known_error": "In our tests on over 100 crystals, our DFT code's and VASP's mean charges of an element differed by 0.01 e in the median, and by about 0.3 e at most, in perchlorates, where our DFT code's match a calculation with all the electrons."}, "notes": ["Sites are numbered by element in the order of the structure's list, and are given only where an element's atoms differ by 0.05 e or more.", "A Bader charge is not an oxidation state: in a salt it's usually smaller, and in an alloy it also counts how the atoms share the space.", "Our own script averages the atoms' charges, and gives any maximum of the density on a bond between two like atoms of a non-metal or metalloid to those atoms.", "The remaining notes are on the crystal's structure and ground state.", "In a crystal of molecules, the gap in r²SCAN+rVV10 was typically 35 to 45% narrower than by G₀W₀ in our tests."], "structure": {"cell": {"a": 8.133, "b": 8.409, "c": 11.144, "alpha": 107.06, "beta": 92.95, "gamma": 116.02}, "sites": [["C", "2i", 0.0229, 0.202, 0.3463], ["C", "2i", 0.0708, 0.2362, 0.4772], ["C", "2i", 0.1117, 0.3199, 0.8509], ["C", "2i", 0.1238, 0.4942, 0.8605], ["C", "2i", 0.1434, 0.1789, 0.2672], ["C", "2i", 0.1986, 0.7312, 0.4818], ["C", "2i", 0.2017, 0.2992, 0.9509], ["C", "2i", 0.2272, 0.644, 0.9731], ["C", "2i", 0.2338, 0.2385, 0.5267], ["C", "2i", 0.2661, 0.8425, 0.0106], ["C", "2i", 0.3069, 0.4523, 0.0641], ["C", "2i", 0.3077, 0.1837, 0.3164], ["C", "2i", 0.3169, 0.6237, 0.0731], ["C", "2i", 0.35, 0.2111, 0.4466], ["C", "2i", 0.415, 0.8083, 0.1789], ["H", "2i", 0.0319, 0.199, 0.7639], ["H", "2i", 0.0567, 0.5114, 0.7823], ["H", "2i", 0.1055, 0.8063, 0.6948], ["H", "2i", 0.1075, 0.1552, 0.1662], ["H", "2i", 0.17, 0.6251, 0.527], ["H", "2i", 0.1921, 0.163, 0.9404], ["H", "2i", 0.2548, 0.6966, 0.3971], ["H", "2i", 0.2984, 0.8706, 0.5503], ["H", "2i", 0.2669, 0.2604, 0.6276], ["H", "2i", 0.3795, 0.4373, 0.1409], ["H", "2i", 0.4742, 0.2103, 0.4851], ["O", "2i", 0.0303, 0.7293, 0.4363], ["O", "2i", 0.2179, 0.9175, 0.9491], ["O", "2i", 0.4922, 0.1505, 0.7178], ["N", "2i", 0.3772, 0.9342, 0.1363], ["S", "2i", 0.4703, 0.1704, 0.2202]], "relaxed_in": "r²SCAN+rVV10", "starting_structure": "a measured one from the Crystallography Open Database"}, "values": {"mean_charges_e": {"C": 0.23, "H": 0.08, "O": -1.19, "N": -1.29, "S": 0.51}, "charges_of_unlike_sites_e": {"C1": -0.03, "C2": 0.53, "C3": -0.03, "C4": 0.0, "C5": -0.02, "C6": 0.43, "C7": -0.03, "C8": -0.04, "C9": -0.01, "C10": 1.45, "C11": -0.01, "C12": -0.17, "C13": -0.04, "C14": -0.01, "C15": 1.45, "H1": 0.09, "H2": 0.09, "H3": 0.09, "H4": 0.08, "H5": 0.03, "H6": 0.12, "H7": 0.05, "H8": 0.09, "H9": 0.09, "H10": 0.09, "H11": 0.08}, "mean_basin_volumes_Å3": {"C": 10.3, "H": 6.5, "O": 17.4, "N": 11.8, "S": 24.9}}, "ground_state": {"method": "r²SCAN+rVV10", "program": "our DFT code", "energy_above_hull_meV_per_atom": 243, "magnetic_order": "none"}, "notes_on_the_results": {"notes": ["The remaining notes are on the crystal's structure and ground state.", "Its volume ends 6% smaller than in the measured structure from which it began. The calculation leaves out thermal and zero-point expansion."]}, "run_times": {"this_property": ["Our DFT code, r²SCAN+rVV10 single point with Bader charges (62 atoms, 80 k-points): 25 s on 16 vCPUs (AMD EPYC)."]}}